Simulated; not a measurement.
{"formula": "Al5As2PSe3", "space_group": "Pmm2", "property": "large polarons", "method": {"name": "r²SCAN, by Fröhlich's model and Feynman's solution of it, from the band masses, the Born charges and the vibrations at Γ", "program": "dft", "known_error": "In our tests on six simple semiconductors and halides, the electrons' coupling lay within 20% of the value that follows from measurements in five (listed by Devreese, arXiv:cond-mat/0004497) and was half of it in CuCl (whose measured phonon we took from memory), and holes, edges of d or f bands and compounds of Pb, Bi or Po weren't tested."}, "notes": ["Spin–orbit coupling is left out. Where an edge is made of the levels of As or Se, other than s levels, it can change that carrier's mass severalfold, and the other values change with the mass.", "Masses are in electron masses, at the polar phonons' energy from each band edge, and α is the Fröhlich coupling. The model leaves out short-range forces, which can trap a carrier whatever its α.", "Here k is in the reciprocal vectors of the cell that is given.", "The remaining notes are on the crystal's structure and ground state.", "The gap in r²SCAN is typically 20 to 30% too narrow, by our tests."], "caution": "Some of these results are doubtful; see the notes after them.", "values": {"electron_frohlich_coupling": null, "electron_polaron_binding_meV": null, "electron_polaron_mass_m_e": null, "hole_frohlich_coupling": 0.991, "hole_polaron_binding_meV": 44, "hole_polaron_mass_m_e": 1.5, "mean_longitudinal_polar_phonon_meV": 41}, "structure": {"cell": {"a": 3.923, "b": 11.793, "c": 5.609}, "sites": [["Al", "1a", 0, 0, 0], ["Al", "2g", 0, 0.3412, 0.0043], ["Al", "2h", 0.5, 0.1637, 0.5115], ["As", "2g", 0, 0.1695, 0.2539], ["P", "1c", 0.5, 0, 0.7572], ["Se", "1b", 0, 0.5, 0.2478], ["Se", "2h", 0.5, 0.3379, 0.7401]], "relaxed_in": "r²SCAN", "starting_structure": "a calculated one, made by putting other elements into a structure from the Materials Project or the Crystallography Open Database and relaxing it with the learned potential PET-OMat"}, "ground_state": {"method": "r²SCAN", "program": "dft", "energy_above_hull_meV_per_atom": 6, "magnetic_order": "none"}, "notes_on_the_results": {"notes": ["ε∞ is 6.54 and ε₀ is 9.00, and 1/ε∞ − 1/ε₀, as a mean over directions, is 0.0415. The longitudinal polar modes that screen most lie between 19 and 56 meV.", "Electrons, at the zone-boundary point k = (0.5, 0.5, 0): the conductivity mass is 0.43, and α uses ⟨√m⟩² = 0.45. Summed over the polar modes, α is 0.52, and with a mean phonon of 42 meV the length √(ħ/2mω) is 14.3 Å. The polaron is bound by 21.9 meV, and its mass is 0.47. None of these numbers for the electrons counts as a value, since in r²SCAN another valley at Γ, or a flat stretch of the band, lies within 0.05 eV of their edge, and the model leaves that out.", "Holes, at Γ: the conductivity mass is 1.1, and α uses ⟨√m⟩² = 1.8. Summed over the polar modes, α is 0.99, and with a mean phonon of 44 meV the length √(ħ/2mω) is 6.9 Å. The polaron is bound by 43.7 meV, and its mass is 1.5. With the band's anisotropy, the coupling is taken to add to the polaron's mass as α = 1.89 would in a round band. By direction and band, the masses run from about 0.35 to 18 or more, so one mass stands for them only roughly."]}, "run_times": {"this_property": ["r²SCAN DFPT Γ-point phonons, permittivity and Born charges with their ground state (11 atoms, 64 k-points, further k-points of its own for the field's response): 60 s on 16 vCPUs (AMD EPYC).", "r²SCAN single point with band energies, 7 runs (11 atoms, 32 k-points): from 8 s (bands at 4 k-points) to 29 s (bands at 56 k-points) on 4 vCPUs (AMD EPYC), summing to 2.0 min.", "Together these used 24 vCPU-minutes."]}}